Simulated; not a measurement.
{"formula": "Pt3Si", "space_group": "C2/m", "property": "pair of antisites", "of": {"defect": "Pt and Si on each other's sites", "charge": 0}, "method": {"name": "r²SCAN supercell, relaxed in a fixed cell", "program": "dft", "known_error": "It wasn't checked against measurement; in our tests larger cells changed it by up to 0.52 eV, and may change it by more where the two atoms aren't neighbours or leave their sites."}, "notes": ["Two nearby atoms of unlike elements, from among Pt and Si, were exchanged in a supercell of 48 atoms that repeats every 9.5 Å, and all atoms were relaxed in the fixed cell.", "An element's sites are numbered in the order in which the structure lists them.", "The values leave out spin–orbit coupling."], "values": {"energy_to_exchange_two_nearby_atoms_eV": 1.89}, "structure": {"cell": {"a": 7.685, "b": 7.859, "c": 5.39, "beta": 132.98}, "sites": [["Pt", "4g", 0, 0.1827, 0], ["Pt", "4h", 0, 0.2741, 0.5], ["Pt", "4i", 0.2848, 0, 0.6418], ["Si", "4i", 0.2879, 0, 0.0794]], "relaxed_in": "r²SCAN", "starting_structure": "a calculated one from the Materials Project"}, "ground_state": {"method": "r²SCAN", "program": "dft", "energy_above_hull_meV_per_atom": 72, "magnetic_order": "none"}, "notes_on_the_results": {"notes": ["The cheapest pair is Pt3–Si (2.34 Å), whose exchange takes 1.89 eV.", "The mean distance to the atoms that were nearest to each site goes from 2.43 to 2.57 Å with Si on Pt3's site (1 Pt and 1 Si, which end at 2.24 to 2.90 Å) and from 2.43 to 2.72 Å with Pt on Si's site (5 Pt and 1 Si, which end at 2.24 to 2.94 Å). Those atoms are each site's nearest before the swap, and needn't be so afterwards. The distances that shorten by 0.4 Å or more, to under 3.6 Å, are 2 Pt–Si from 2.92 to 2.45 Å and 1 Pt–Pt from 3.55 to 3.14 Å. One Pt atom moves by 0.6 Å.", "A learned potential (PET-OMat) gave DFT its first guesses, and found no other low minimum by pushing the atoms around this pair, leaving aside any in which it goes back. Also relaxed: Pt1–Si (2.42 Å), 0.37 eV higher; Pt2–Si (2.43 Å), 0.48 eV higher. That comparison is only on the relaxation's coarser k-points. A further pair was relaxed only with that potential, which puts Pt3–Si (2.51 Å) higher, though it can misrank them."]}, "run_times": {"this_property": ["The learned potential PET-OMat, relaxations of a supercell with an antisite pair (48 atoms, 4 defect positions): 43 s on 16 vCPUs (AMD EPYC).", "r²SCAN relaxation in a fixed cell, 4 runs (48 atoms, 3×3×3 k-mesh, 5 steps): 82 s to 1.7 min each on 16 vCPUs (AMD EPYC), summing to 5.9 min.", "r²SCAN single point, 8 runs: from 18 s (8 atoms, 1,296 k-points) to 5.5 min (48 atoms, 216 k-points) on 16 vCPUs (AMD EPYC), summing to 16 min.", "r²SCAN single point (8 atoms, 162 k-points): 13 s on 4 vCPUs (AMD EPYC).", "Together these used 6.1 vCPU-hours.", "Its runs, timed or not, include those on the perfect crystal."]}}